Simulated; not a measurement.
{"series": "O₂ molecules in amorphous In–Ga–Zn oxides with Ga:Zn = 1:1", "what_changes": "In's share of the cations, and the rate of cooling where the members' names differ in it", "about": "These values are gathered from the members' own records, and the series may have further members that aren't given here. A pair of members is compared in the methods that have both. The methods disagree on it if two put it in opposite orders, each by more than any stated margin, and it's otherwise too close to tell if one is within that margin. Signs are counted likewise. A percentage is null where the mean size is within the margin. Agreement between methods doesn't show that they're right.", "quantities": [{"quantity": "the mean over sites of the barrier of the lowest hop found at charge 0 (O₂ moves to another place), in eV", "methods_and_checks": ["Plane-wave PAW DFT in our DFT code, in periodic amorphous cells of about 72 metal atoms that a learned potential quenched and r²SCAN relaxed. r²SCAN found the structures, and the hybrids are single points there. DD-PBE0 has 1/ε∞ of exact exchange, and HISS is a double range-separated hybrid. Each site is an O that was chosen beside its cell's widest void. \"HSE06, relaxed\" is no single point, but has each structure converged again in HSE06. At each charge DFT relaxed starting structures about the site. Where a first round of those gave a form of the wanted sort, with an even number of electrons, a learned potential proposed more. The lowest form of that sort was taken, which needn't be the lowest in the cell. Where hops were searched, it then settled, step by step, into any lower minimum that it reaches with its charge kept, either over less than 0.2 eV or, if that minimum is no hop away, by a way no higher than its lowest hop. The film wasn't annealed about it. The two added O stay bonded: as a molecule at 0, a superoxide at −1 and a peroxide at −2. Unlike other even forms, the molecule was relaxed with spin, as a triplet, and has to keep at least 1.4 of its spin of 2 on its own atoms. Two separate added O may lie lower, and so may the charge −4, as two oxide ions. The first starts lay within about 3.5 Å of the chosen O, and were followed wherever they relaxed to. No dispersion correction was added, which would lower a molecule's energy in the film. Its turning and rattling are treated as harmonic vibrations, which is crude in a wide void. A hop moves the defect by over 1.5 Å, or changes which anions are bonded to each other. It keeps its charge all the way, and in r²SCAN has a barrier back of at least 0.15 eV. Ways on which the charge leaves for a band weren't aimed at, and don't count. A hop may only cross the void that it's in, and leaving that can take several times as much, so the lowest doesn't show how mobile it is. It starts beside its cell's widest void, so the barriers to leaving that are probably higher than those between narrower places. Only the triplet's moves to other voids were aimed at, and at most sites only to those in which the molecule has at least 1.6 of its spin. That shuts out narrow voids, and any where it shares its spin with the film's O. A way counts if it keeps 1.4 at every minimum, though it may have less at a saddle. Splitting, or bonding to the film's O as a singlet, may be easier. A hop's barrier is r²SCAN's highest saddle over the start, with no zero-point energy or correction for images. Where it has several, those within 0.1 eV of that one were tested too, and some lower ones, as where its prefactor is large. Its rate adds the waiting time over any of them that lengthens the wait by a quarter or more in some method. An untested one may still be the slowest. A rate is along that one way, and counts no time in any minimum but the start. A hop's end may fall further. A single hop may be undone, so these aren't the activation energies of diffusion. A hop is a site's lowest of its sort in r²SCAN, even where the defect would sooner ionise. A site has no value where none of that sort was converged, and may have none where its search suggests a lower one, so those that have one needn't be typical. Nor has it one in a method in which the hop is shallow, with a filled level at its start or a counted saddle over the conduction edge or within 0.3 eV of it. Of a site's hops that end with the same sort of bonds among anions, only the lowest counts, and none does where a lower way was left unjoined. Two sites that lead to one form and hop count once. The methods share their sites, so they can agree on a difference that is only the sites' scatter. At 14 sites of seven such defects in two compositions, r²SCAN's search was repeated with about twice the starts and paths. Two, of F and Cl in an O's place, found lower starts and hadn't ended. Of the others' 14 lowest barriers, eight stayed within 0.05 eV, and six fell, by 3 to 23%, so a lower hop is often missed. Converged again in cells four times as large, in r²SCAN at the lower cutoff, 13 barriers moved by 0.06 eV (root mean square; 4% of their mean), and one of them by about 20%. Another, which moves 26 atoms, didn't converge there. At the same structures, 94 r²SCAN barriers, none of them O₂'s, differed in VASP by 0.05 eV (root mean square; 4% of their mean), and the oxide ion's by 9%. Against the RPA at the same structures, 131 barriers of F, Cl, N₂ and the oxide ion differed by 8% in r²SCAN, 4% in HSE06, 5% in DD-PBE0 and 14% in HISS (root mean squares, over their mean of 1.3 eV). These defects' prefactors weren't tested, and nor was the harmonic approximation. We know of no measured barrier or rate that is surely this defect's, so these values are unchecked."], "members": [{"member": "In:Ga:Zn = 0:1:1, cooled at 10 K/ps", "note": "Over 7 of 8 sites, with a standard error of about 0.20. At 7 of them, in some method and with electrons at the conduction edge, the defect may sooner change its charge.", "r²SCAN": 1.2, "HSE06": 1.27, "DD-PBE0": 1.27, "HISS": 1.29, "HSE06, relaxed": 1.26}, {"member": "In:Ga:Zn = 1:1:1, cooled at 10 K/ps", "note": "Over 6 of 8 sites, with a standard error of about 0.33. Those that have it needn't be typical. At 6 of them, in some method and with electrons at the conduction edge, the defect may sooner change its charge.", "r²SCAN": 1.77, "HSE06": 1.91, "DD-PBE0": 1.91, "HISS": 1.97, "HSE06, relaxed": 1.87}, {"member": "In:Ga:Zn = 2:1:1, cooled at 10 K/ps", "note": "Over 5 of 8 sites, with a standard error of about 0.37. Those that have it needn't be typical. At 5 of them, in some method and with electrons at the conduction edge, the defect may sooner change its charge.", "r²SCAN": 1.05, "HSE06": 1.08, "DD-PBE0": 1.08, "HISS": 1.11, "HSE06, relaxed": 1.06}, {"member": "In:Ga:Zn = 4:1:1, cooled at 10 K/ps", "note": "Over 4 of 7 sites, with a standard error of about 0.43. Those that have it needn't be typical. At 4 of them, in some method and with electrons at the conduction edge, the defect may sooner change its charge.", "r²SCAN": 1.7, "HSE06": 1.72, "DD-PBE0": 1.72, "HISS": 1.69, "HSE06, relaxed": 1.72}], "agreement": {"margin": 0.61, "all methods": {"on_each_member's_sign": {"agree": 4, "disagree": 0}, "on_each_pair's_order": {"agree": 1, "disagree": 0, "too_close_to_tell": 5}}, "HSE06 against r²SCAN": {"on_each_member's_sign": {"agree": 4, "disagree": 0}, "on_each_pair's_order": {"agree": 2, "disagree": 0, "too_close_to_tell": 4}, "mean_difference": 0.065, "mean_absolute_difference_as_percent_of_the_mean_size": 4.5, "mean_absolute_difference_in_changes_between_members_as_percent_of_their_mean_size": null}, "DD-PBE0 against r²SCAN": {"on_each_member's_sign": {"agree": 4, "disagree": 0}, "on_each_pair's_order": {"agree": 2, "disagree": 0, "too_close_to_tell": 4}, "mean_difference": 0.065, "mean_absolute_difference_as_percent_of_the_mean_size": 4.5, "mean_absolute_difference_in_changes_between_members_as_percent_of_their_mean_size": null}, "HISS against r²SCAN": {"on_each_member's_sign": {"agree": 4, "disagree": 0}, "on_each_pair's_order": {"agree": 1, "disagree": 0, "too_close_to_tell": 5}, "mean_difference": 0.085, "mean_absolute_difference_as_percent_of_the_mean_size": 6.3, "mean_absolute_difference_in_changes_between_members_as_percent_of_their_mean_size": null}, "HSE06, relaxed against r²SCAN": {"on_each_member's_sign": {"agree": 4, "disagree": 0}, "on_each_pair's_order": {"agree": 2, "disagree": 0, "too_close_to_tell": 4}, "mean_difference": 0.0475, "mean_absolute_difference_as_percent_of_the_mean_size": 3.3, "mean_absolute_difference_in_changes_between_members_as_percent_of_their_mean_size": null}}}, {"quantity": "the mean over sites of log10 of the rate per second of the lowest hop found at charge 0 (O₂ moves to another place), at 400 °C", "methods_and_checks": ["Plane-wave PAW DFT in our DFT code, in periodic amorphous cells of about 72 metal atoms that a learned potential quenched and r²SCAN relaxed. r²SCAN found the structures, and the hybrids are single points there. DD-PBE0 has 1/ε∞ of exact exchange, and HISS is a double range-separated hybrid. Each site is an O that was chosen beside its cell's widest void. \"HSE06, relaxed\" is no single point, but has each structure converged again in HSE06. At each charge DFT relaxed starting structures about the site. Where a first round of those gave a form of the wanted sort, with an even number of electrons, a learned potential proposed more. The lowest form of that sort was taken, which needn't be the lowest in the cell. Where hops were searched, it then settled, step by step, into any lower minimum that it reaches with its charge kept, either over less than 0.2 eV or, if that minimum is no hop away, by a way no higher than its lowest hop. The film wasn't annealed about it. The two added O stay bonded: as a molecule at 0, a superoxide at −1 and a peroxide at −2. Unlike other even forms, the molecule was relaxed with spin, as a triplet, and has to keep at least 1.4 of its spin of 2 on its own atoms. Two separate added O may lie lower, and so may the charge −4, as two oxide ions. The first starts lay within about 3.5 Å of the chosen O, and were followed wherever they relaxed to. No dispersion correction was added, which would lower a molecule's energy in the film. Its turning and rattling are treated as harmonic vibrations, which is crude in a wide void. A hop moves the defect by over 1.5 Å, or changes which anions are bonded to each other. It keeps its charge all the way, and in r²SCAN has a barrier back of at least 0.15 eV. Ways on which the charge leaves for a band weren't aimed at, and don't count. A hop may only cross the void that it's in, and leaving that can take several times as much, so the lowest doesn't show how mobile it is. It starts beside its cell's widest void, so the barriers to leaving that are probably higher than those between narrower places. Only the triplet's moves to other voids were aimed at, and at most sites only to those in which the molecule has at least 1.6 of its spin. That shuts out narrow voids, and any where it shares its spin with the film's O. A way counts if it keeps 1.4 at every minimum, though it may have less at a saddle. Splitting, or bonding to the film's O as a singlet, may be easier. A hop's barrier is r²SCAN's highest saddle over the start, with no zero-point energy or correction for images. Where it has several, those within 0.1 eV of that one were tested too, and some lower ones, as where its prefactor is large. Its rate adds the waiting time over any of them that lengthens the wait by a quarter or more in some method. An untested one may still be the slowest. A rate is along that one way, and counts no time in any minimum but the start. A hop's end may fall further. A single hop may be undone, so these aren't the activation energies of diffusion. A hop is a site's lowest of its sort in r²SCAN, even where the defect would sooner ionise. A site has no value where none of that sort was converged, and may have none where its search suggests a lower one, so those that have one needn't be typical. Nor has it one in a method in which the hop is shallow, with a filled level at its start or a counted saddle over the conduction edge or within 0.3 eV of it. Of a site's hops that end with the same sort of bonds among anions, only the lowest counts, and none does where a lower way was left unjoined. Rates are from harmonic transition-state theory with quantum modes and no thermal expansion, times Skodje and Truhlar's tunnelling factor for a parabolic barrier. A prefactor is one saddle's rate divided by exp(−barrier/kT), so it includes the zero-point energy, which the barrier leaves out. Every method's rate has r²SCAN's prefactor, in which any other mode within 15 cm⁻¹ of zero counts as 15. Two sites that lead to one form and hop count once. The methods share their sites, so they can agree on a difference that is only the sites' scatter. At 14 sites of seven such defects in two compositions, r²SCAN's search was repeated with about twice the starts and paths. Two, of F and Cl in an O's place, found lower starts and hadn't ended. Of the others' 14 lowest barriers, eight stayed within 0.05 eV, and six fell, by 3 to 23%, so a lower hop is often missed. Converged again in cells four times as large, in r²SCAN at the lower cutoff, 13 barriers moved by 0.06 eV (root mean square; 4% of their mean), and one of them by about 20%. Another, which moves 26 atoms, didn't converge there. At the same structures, 94 r²SCAN barriers, none of them O₂'s, differed in VASP by 0.05 eV (root mean square; 4% of their mean), and the oxide ion's by 9%. Against the RPA at the same structures, 131 barriers of F, Cl, N₂ and the oxide ion differed by 8% in r²SCAN, 4% in HSE06, 5% in DD-PBE0 and 14% in HISS (root mean squares, over their mean of 1.3 eV). These defects' prefactors weren't tested, and nor was the harmonic approximation. We know of no measured barrier or rate that is surely this defect's, so these values are unchecked."], "members": [{"member": "In:Ga:Zn = 0:1:1, cooled at 10 K/ps", "note": "Over 7 of 8 sites, with a standard error of about 1.47. At 7 of them, in some method and with electrons at the conduction edge, the defect may sooner change its charge.", "r²SCAN": 3.0, "HSE06": 2.6, "DD-PBE0": 2.6, "HISS": 2.4, "HSE06, relaxed": 2.6}, {"member": "In:Ga:Zn = 1:1:1, cooled at 10 K/ps", "note": "Over 5 of 8 sites, with a standard error of about 2.71. Those that have it needn't be typical. At 5 of them, in some method and with electrons at the conduction edge, the defect may sooner change its charge.", "r²SCAN": -2.3, "HSE06": -3.5, "DD-PBE0": -3.6, "HISS": -4.1, "HSE06, relaxed": -3.3}, {"member": "In:Ga:Zn = 2:1:1, cooled at 10 K/ps", "note": "Over 5 of 8 sites, with a standard error of about 2.98. Those that have it needn't be typical. At 5 of them, in some method and with electrons at the conduction edge, the defect may sooner change its charge.", "r²SCAN": 4.6, "HSE06": 4.4, "DD-PBE0": 4.4, "HISS": 4.2, "HSE06, relaxed": 4.6}, {"member": "In:Ga:Zn = 4:1:1, cooled at 10 K/ps", "note": "Over 4 of 7 sites, with a standard error of about 3.08. Those that have it needn't be typical. At 4 of them, in some method and with electrons at the conduction edge, the defect may sooner change its charge.", "r²SCAN": -0.9, "HSE06": -1.1, "DD-PBE0": -1.0, "HISS": -0.8, "HSE06, relaxed": -1.0}], "agreement": {"margin": 4.36, "all methods": {"on_each_member's_sign": {"agree": 0, "disagree": 0, "too_close_to_tell": 4}, "on_each_pair's_order": {"agree": 3, "disagree": 0, "too_close_to_tell": 3}}, "HSE06 against r²SCAN": {"on_each_member's_sign": {"agree": 1, "disagree": 0, "too_close_to_tell": 3}, "on_each_pair's_order": {"agree": 3, "disagree": 0, "too_close_to_tell": 3}, "mean_difference": -0.5, "mean_absolute_difference_as_percent_of_the_mean_size": null, "mean_absolute_difference_in_changes_between_members_as_percent_of_their_mean_size": null}, "DD-PBE0 against r²SCAN": {"on_each_member's_sign": {"agree": 1, "disagree": 0, "too_close_to_tell": 3}, "on_each_pair's_order": {"agree": 3, "disagree": 0, "too_close_to_tell": 3}, "mean_difference": -0.5, "mean_absolute_difference_as_percent_of_the_mean_size": null, "mean_absolute_difference_in_changes_between_members_as_percent_of_their_mean_size": null}, "HISS against r²SCAN": {"on_each_member's_sign": {"agree": 0, "disagree": 0, "too_close_to_tell": 4}, "on_each_pair's_order": {"agree": 3, "disagree": 0, "too_close_to_tell": 3}, "mean_difference": -0.675, "mean_absolute_difference_as_percent_of_the_mean_size": null, "mean_absolute_difference_in_changes_between_members_as_percent_of_their_mean_size": null}, "HSE06, relaxed against r²SCAN": {"on_each_member's_sign": {"agree": 1, "disagree": 0, "too_close_to_tell": 3}, "on_each_pair's_order": {"agree": 3, "disagree": 0, "too_close_to_tell": 3}, "mean_difference": -0.375, "mean_absolute_difference_as_percent_of_the_mean_size": null, "mean_absolute_difference_in_changes_between_members_as_percent_of_their_mean_size": null}}}, {"quantity": "the mean over sites of the level (0/−2) from the conduction edge, in eV", "methods_and_checks": ["Plane-wave PAW DFT in our DFT code, in periodic amorphous cells of about 72 metal atoms that a learned potential quenched and r²SCAN relaxed. r²SCAN found the structures, and the hybrids are single points there. DD-PBE0 has 1/ε∞ of exact exchange, and HISS is a double range-separated hybrid. Each site is an O that was chosen beside its cell's widest void. \"HSE06, relaxed\" is no single point, but has each structure converged again in HSE06. At each charge DFT relaxed starting structures about the site. Where a first round of those gave a form of the wanted sort, with an even number of electrons, a learned potential proposed more. The lowest form of that sort was taken, which needn't be the lowest in the cell. Where hops were searched, it then settled, step by step, into any lower minimum that it reaches with its charge kept, either over less than 0.2 eV or, if that minimum is no hop away, by a way no higher than its lowest hop. The film wasn't annealed about it. The two added O stay bonded: as a molecule at 0, a superoxide at −1 and a peroxide at −2. Unlike other even forms, the molecule was relaxed with spin, as a triplet, and has to keep at least 1.4 of its spin of 2 on its own atoms. Two separate added O may lie lower, and so may the charge −4, as two oxide ions. The first starts lay within about 3.5 Å of the chosen O, and were followed wherever they relaxed to. No dispersion correction was added, which would lower a molecule's energy in the film. Its turning and rattling are treated as harmonic vibrations, which is crude in a wide void. A formation energy has the Fermi level at the same method's conduction edge, counts O from ½O₂ at rest, and has Kumagai and Oba's correction for a charge's images. A level (q/q′) is the Fermi level at which those charges' lowest forms tie. Unless they say otherwise, levels are counted from the same method's conduction edge in the perfect cell, with its atoms at rest, so a positive one is in the band. The valence edge is that cell's highest filled level, and a level under it means that the holes would rather be in the band. Two charges' forms may lie at different places, and what is calculated from both then includes the energy of that move. A site that has no such form, as one that traps nothing, has no value. Two sites that lead to one form count once. The methods share their sites, so they can agree on a difference that is only the sites' scatter. At 30 sites of ten such defects in three compositions, r²SCAN's search was repeated with up to twice the starts and other random shakes. Of their 55 forms, 51 kept their energy within 0.05 eV. The other four differed by 0.3 to 0.5 eV (20 to 35% of r²SCAN's mean gap), two each way, so a search can miss a lower form. In cells four times as large, relaxed again in r²SCAN at the lower cutoff and with no new search, 55 formation energies moved by 0.13 eV, and 39 levels by 0.12 (root mean squares; both about 9% of that gap). Those of charged added O, of two holes and of two trapped electrons moved by up to 0.5. At the same structures, 16 r²SCAN levels differed in VASP by 0.04 eV, and 47 formation energies by 0.08 (root mean squares; 3 and 6% of that gap). From each method's conduction edge, 27 two-electron levels of added O, and of N, F or Cl in an O's place, lay on average 0.60 eV higher in r²SCAN than in the RPA with G₀W₀'s edge, and 0.42 higher in HSE06 (20 and 14% of G₀W₀'s gap). DD-PBE0's and HISS's differed from the RPA's by 2 and 4% of it (root mean squares). No energy or level of this defect in an amorphous film was compared with a measurement, so those and their trends with composition are unchecked. We found no sound measured energy of a peroxide of In, Ga or Zn. In crystals, the enthalpies of making Li₂O₂, SrO₂ and BaO₂ from their metals' oxides and O₂ were compared with measured ones, at 298 K and with r²SCAN's harmonic modes. HSE06's were too high by 0.29 eV for each added O (a root mean square; 49% of their size), which misses our bar of 0.2 eV, DD-PBE0's by 49%, HISS's by 41% and r²SCAN's by 27%. HSE06's changes between metals were off by 17% of the measured changes, within our bar of 50%. HSE06's gap of amorphous InGaZnO₄ is 21% under measured ones, and DD-PBE0's and HISS's are 8 to 9% over."], "members": [{"member": "In:Ga:Zn = 0:1:1, cooled at 10 K/ps", "note": "Over 8 of 8 sites, with a standard error of about 0.05. Hops were searched at 8 sites, which lets a form settle lower.", "r²SCAN": -0.68, "HSE06": -0.95, "DD-PBE0": -1.47, "HISS": -1.36, "HSE06, relaxed": -0.97}, {"member": "In:Ga:Zn = 1:1:1, cooled at 10 K/ps", "note": "Over 7 of 8 sites, with a standard error of about 0.07. Hops were searched at 8 sites, which lets a form settle lower.", "r²SCAN": -0.4, "HSE06": -0.6, "DD-PBE0": -1.0, "HISS": -1.04, "HSE06, relaxed": -0.63}, {"member": "In:Ga:Zn = 2:1:1, cooled at 10 K/ps", "note": "Over 8 of 8 sites, with a standard error of about 0.10. Hops were searched at 8 sites, which lets a form settle lower.", "r²SCAN": -0.35, "HSE06": -0.49, "DD-PBE0": -0.86, "HISS": -0.9, "HSE06, relaxed": -0.53}, {"member": "In:Ga:Zn = 3:1:1, cooled at 10 K/ps", "note": "Over 8 of 8 sites, with a standard error of about 0.07. Hops were searched at 8 sites, which lets a form settle lower.", "r²SCAN": -0.07, "HSE06": -0.21, "DD-PBE0": -0.55, "HISS": -0.64, "HSE06, relaxed": -0.24}, {"member": "In:Ga:Zn = 4:1:1, cooled at 10 K/ps", "note": "Over 6 of 7 sites, with a standard error of about 0.08. Hops were searched at 7 sites, which lets a form settle lower.", "r²SCAN": -0.26, "HSE06": -0.45, "DD-PBE0": -0.79, "HISS": -0.94, "HSE06, relaxed": -0.49}, {"member": "In:Ga:Zn = 10:1:1, cooled at 30 K/ps", "note": "Over 6 of 7 sites, with a standard error of about 0.08. Hops were searched at 7 sites, which lets a form settle lower.", "r²SCAN": -0.18, "HSE06": -0.36, "DD-PBE0": -0.66, "HISS": -0.87, "HSE06, relaxed": -0.4}], "agreement": {"margin": 0.14, "all methods": {"on_each_member's_sign": {"agree": 5, "disagree": 0, "too_close_to_tell": 1}, "on_each_pair's_order": {"agree": 9, "disagree": 0, "too_close_to_tell": 6}}, "HSE06 against r²SCAN": {"on_each_member's_sign": {"agree": 5, "disagree": 0, "too_close_to_tell": 1}, "on_each_pair's_order": {"agree": 9, "disagree": 0, "too_close_to_tell": 6}, "mean_difference": -0.187, "mean_absolute_difference_as_percent_of_the_mean_size": 57.7, "mean_absolute_difference_in_changes_between_members_as_percent_of_their_mean_size": 22.1}, "DD-PBE0 against r²SCAN": {"on_each_member's_sign": {"agree": 5, "disagree": 0, "too_close_to_tell": 1}, "on_each_pair's_order": {"agree": 10, "disagree": 0, "too_close_to_tell": 5}, "mean_difference": -0.565, "mean_absolute_difference_as_percent_of_the_mean_size": 174.7, "mean_absolute_difference_in_changes_between_members_as_percent_of_their_mean_size": 50.8}, "HISS against r²SCAN": {"on_each_member's_sign": {"agree": 5, "disagree": 0, "too_close_to_tell": 1}, "on_each_pair's_order": {"agree": 9, "disagree": 0, "too_close_to_tell": 6}, "mean_difference": -0.635, "mean_absolute_difference_as_percent_of_the_mean_size": 196.4, "mean_absolute_difference_in_changes_between_members_as_percent_of_their_mean_size": 28.2}, "HSE06, relaxed against r²SCAN": {"on_each_member's_sign": {"agree": 5, "disagree": 0, "too_close_to_tell": 1}, "on_each_pair's_order": {"agree": 9, "disagree": 0, "too_close_to_tell": 6}, "mean_difference": -0.22, "mean_absolute_difference_as_percent_of_the_mean_size": 68.0, "mean_absolute_difference_in_changes_between_members_as_percent_of_their_mean_size": 20.0}}}, {"quantity": "the mean over sites of the level (0/−1) from the conduction edge, in eV", "methods_and_checks": ["Plane-wave PAW DFT in our DFT code, in periodic amorphous cells of about 72 metal atoms that a learned potential quenched and r²SCAN relaxed. r²SCAN found the structures, and the hybrids are single points there. DD-PBE0 has 1/ε∞ of exact exchange, and HISS is a double range-separated hybrid. Each site is an O that was chosen beside its cell's widest void. \"HSE06, relaxed\" is no single point, but has each structure converged again in HSE06. At each charge DFT relaxed starting structures about the site. Where a first round of those gave a form of the wanted sort, with an even number of electrons, a learned potential proposed more. The lowest form of that sort was taken, which needn't be the lowest in the cell. Where hops were searched, it then settled, step by step, into any lower minimum that it reaches with its charge kept, either over less than 0.2 eV or, if that minimum is no hop away, by a way no higher than its lowest hop. The film wasn't annealed about it. The two added O stay bonded: as a molecule at 0, a superoxide at −1 and a peroxide at −2. Unlike other even forms, the molecule was relaxed with spin, as a triplet, and has to keep at least 1.4 of its spin of 2 on its own atoms. Two separate added O may lie lower, and so may the charge −4, as two oxide ions. The first starts lay within about 3.5 Å of the chosen O, and were followed wherever they relaxed to. No dispersion correction was added, which would lower a molecule's energy in the film. Its turning and rattling are treated as harmonic vibrations, which is crude in a wide void. A formation energy has the Fermi level at the same method's conduction edge, counts O from ½O₂ at rest, and has Kumagai and Oba's correction for a charge's images. A level (q/q′) is the Fermi level at which those charges' lowest forms tie. Unless they say otherwise, levels are counted from the same method's conduction edge in the perfect cell, with its atoms at rest, so a positive one is in the band. The valence edge is that cell's highest filled level, and a level under it means that the holes would rather be in the band. Two charges' forms may lie at different places, and what is calculated from both then includes the energy of that move. A site that has no such form, as one that traps nothing, has no value. Two sites that lead to one form count once. The methods share their sites, so they can agree on a difference that is only the sites' scatter. At 30 sites of ten such defects in three compositions, r²SCAN's search was repeated with up to twice the starts and other random shakes. Of their 55 forms, 51 kept their energy within 0.05 eV. The other four differed by 0.3 to 0.5 eV (20 to 35% of r²SCAN's mean gap), two each way, so a search can miss a lower form. In cells four times as large, relaxed again in r²SCAN at the lower cutoff and with no new search, 55 formation energies moved by 0.13 eV, and 39 levels by 0.12 (root mean squares; both about 9% of that gap). Those of charged added O, of two holes and of two trapped electrons moved by up to 0.5. At the same structures, 16 r²SCAN levels differed in VASP by 0.04 eV, and 47 formation energies by 0.08 (root mean squares; 3 and 6% of that gap). From each method's conduction edge, 27 two-electron levels of added O, and of N, F or Cl in an O's place, lay on average 0.60 eV higher in r²SCAN than in the RPA with G₀W₀'s edge, and 0.42 higher in HSE06 (20 and 14% of G₀W₀'s gap). DD-PBE0's and HISS's differed from the RPA's by 2 and 4% of it (root mean squares). No energy or level of this defect in an amorphous film was compared with a measurement, so those and their trends with composition are unchecked. We found no sound measured energy of a peroxide of In, Ga or Zn. In crystals, the enthalpies of making Li₂O₂, SrO₂ and BaO₂ from their metals' oxides and O₂ were compared with measured ones, at 298 K and with r²SCAN's harmonic modes. HSE06's were too high by 0.29 eV for each added O (a root mean square; 49% of their size), which misses our bar of 0.2 eV, DD-PBE0's by 49%, HISS's by 41% and r²SCAN's by 27%. HSE06's changes between metals were off by 17% of the measured changes, within our bar of 50%. HSE06's gap of amorphous InGaZnO₄ is 21% under measured ones, and DD-PBE0's and HISS's are 8 to 9% over."], "members": [{"member": "In:Ga:Zn = 0:1:1, cooled at 10 K/ps", "note": "Over 8 of 8 sites, with a standard error of about 0.09. Hops were searched at 8 sites, which lets a form settle lower.", "r²SCAN": -0.71, "HSE06": -0.98, "DD-PBE0": -1.5, "HISS": -1.4, "HSE06, relaxed": -1.0}, {"member": "In:Ga:Zn = 1:1:1, cooled at 10 K/ps", "note": "Over 7 of 8 sites, with a standard error of about 0.14. Hops were searched at 8 sites, which lets a form settle lower.", "r²SCAN": -0.55, "HSE06": -0.76, "DD-PBE0": -1.18, "HISS": -1.24, "HSE06, relaxed": -0.79}, {"member": "In:Ga:Zn = 2:1:1, cooled at 10 K/ps", "note": "Over 8 of 8 sites, with a standard error of about 0.11. Hops were searched at 8 sites, which lets a form settle lower.", "r²SCAN": -0.37, "HSE06": -0.56, "DD-PBE0": -0.93, "HISS": -1.0, "HSE06, relaxed": -0.59}, {"member": "In:Ga:Zn = 3:1:1, cooled at 10 K/ps", "note": "Over 8 of 8 sites, with a standard error of about 0.10. Hops were searched at 8 sites, which lets a form settle lower.", "r²SCAN": -0.15, "HSE06": -0.31, "DD-PBE0": -0.66, "HISS": -0.79, "HSE06, relaxed": -0.35}, {"member": "In:Ga:Zn = 4:1:1, cooled at 10 K/ps", "note": "Over 6 of 7 sites, with a standard error of about 0.08. Hops were searched at 7 sites, which lets a form settle lower.", "r²SCAN": -0.34, "HSE06": -0.56, "DD-PBE0": -0.89, "HISS": -1.1, "HSE06, relaxed": -0.6}, {"member": "In:Ga:Zn = 10:1:1, cooled at 30 K/ps", "note": "Over 7 of 7 sites, with a standard error of about 0.07. Hops were searched at 7 sites, which lets a form settle lower.", "r²SCAN": -0.27, "HSE06": -0.44, "DD-PBE0": -0.75, "HISS": -0.96}], "agreement": {"margin": 0.2, "all methods": {"on_each_member's_sign": {"agree": 5, "disagree": 0, "too_close_to_tell": 1}, "on_each_pair's_order": {"agree": 7, "disagree": 0, "too_close_to_tell": 8}}, "HSE06 against r²SCAN": {"on_each_member's_sign": {"agree": 5, "disagree": 0, "too_close_to_tell": 1}, "on_each_pair's_order": {"agree": 7, "disagree": 0, "too_close_to_tell": 8}, "mean_difference": -0.203, "mean_absolute_difference_as_percent_of_the_mean_size": 51.0, "mean_absolute_difference_in_changes_between_members_as_percent_of_their_mean_size": 19.6}, "DD-PBE0 against r²SCAN": {"on_each_member's_sign": {"agree": 5, "disagree": 0, "too_close_to_tell": 1}, "on_each_pair's_order": {"agree": 8, "disagree": 0, "too_close_to_tell": 7}, "mean_difference": -0.587, "mean_absolute_difference_as_percent_of_the_mean_size": 147.3, "mean_absolute_difference_in_changes_between_members_as_percent_of_their_mean_size": 52.3}, "HISS against r²SCAN": {"on_each_member's_sign": {"agree": 5, "disagree": 0, "too_close_to_tell": 1}, "on_each_pair's_order": {"agree": 7, "disagree": 0, "too_close_to_tell": 8}, "mean_difference": -0.683, "mean_absolute_difference_as_percent_of_the_mean_size": 171.5, "mean_absolute_difference_in_changes_between_members_as_percent_of_their_mean_size": 21.8}, "HSE06, relaxed against r²SCAN": {"on_each_member's_sign": {"agree": 4, "disagree": 0, "too_close_to_tell": 1}, "on_each_pair's_order": {"agree": 5, "disagree": 0, "too_close_to_tell": 5}, "mean_difference": -0.242, "mean_absolute_difference_as_percent_of_the_mean_size": 57.1, "mean_absolute_difference_in_changes_between_members_as_percent_of_their_mean_size": 16.5}}}, {"quantity": "the mean over sites of the level (−1/−2) from the conduction edge, in eV", "methods_and_checks": ["Plane-wave PAW DFT in our DFT code, in periodic amorphous cells of about 72 metal atoms that a learned potential quenched and r²SCAN relaxed. r²SCAN found the structures, and the hybrids are single points there. DD-PBE0 has 1/ε∞ of exact exchange, and HISS is a double range-separated hybrid. Each site is an O that was chosen beside its cell's widest void. \"HSE06, relaxed\" is no single point, but has each structure converged again in HSE06. At each charge DFT relaxed starting structures about the site. Where a first round of those gave a form of the wanted sort, with an even number of electrons, a learned potential proposed more. The lowest form of that sort was taken, which needn't be the lowest in the cell. Where hops were searched, it then settled, step by step, into any lower minimum that it reaches with its charge kept, either over less than 0.2 eV or, if that minimum is no hop away, by a way no higher than its lowest hop. The film wasn't annealed about it. The two added O stay bonded: as a molecule at 0, a superoxide at −1 and a peroxide at −2. Unlike other even forms, the molecule was relaxed with spin, as a triplet, and has to keep at least 1.4 of its spin of 2 on its own atoms. Two separate added O may lie lower, and so may the charge −4, as two oxide ions. The first starts lay within about 3.5 Å of the chosen O, and were followed wherever they relaxed to. No dispersion correction was added, which would lower a molecule's energy in the film. Its turning and rattling are treated as harmonic vibrations, which is crude in a wide void. A formation energy has the Fermi level at the same method's conduction edge, counts O from ½O₂ at rest, and has Kumagai and Oba's correction for a charge's images. A level (q/q′) is the Fermi level at which those charges' lowest forms tie. Unless they say otherwise, levels are counted from the same method's conduction edge in the perfect cell, with its atoms at rest, so a positive one is in the band. The valence edge is that cell's highest filled level, and a level under it means that the holes would rather be in the band. Two charges' forms may lie at different places, and what is calculated from both then includes the energy of that move. A site that has no such form, as one that traps nothing, has no value. Two sites that lead to one form count once. The methods share their sites, so they can agree on a difference that is only the sites' scatter. At 30 sites of ten such defects in three compositions, r²SCAN's search was repeated with up to twice the starts and other random shakes. Of their 55 forms, 51 kept their energy within 0.05 eV. The other four differed by 0.3 to 0.5 eV (20 to 35% of r²SCAN's mean gap), two each way, so a search can miss a lower form. In cells four times as large, relaxed again in r²SCAN at the lower cutoff and with no new search, 55 formation energies moved by 0.13 eV, and 39 levels by 0.12 (root mean squares; both about 9% of that gap). Those of charged added O, of two holes and of two trapped electrons moved by up to 0.5. At the same structures, 16 r²SCAN levels differed in VASP by 0.04 eV, and 47 formation energies by 0.08 (root mean squares; 3 and 6% of that gap). From each method's conduction edge, 27 two-electron levels of added O, and of N, F or Cl in an O's place, lay on average 0.60 eV higher in r²SCAN than in the RPA with G₀W₀'s edge, and 0.42 higher in HSE06 (20 and 14% of G₀W₀'s gap). DD-PBE0's and HISS's differed from the RPA's by 2 and 4% of it (root mean squares). No energy or level of this defect in an amorphous film was compared with a measurement, so those and their trends with composition are unchecked. We found no sound measured energy of a peroxide of In, Ga or Zn. In crystals, the enthalpies of making Li₂O₂, SrO₂ and BaO₂ from their metals' oxides and O₂ were compared with measured ones, at 298 K and with r²SCAN's harmonic modes. HSE06's were too high by 0.29 eV for each added O (a root mean square; 49% of their size), which misses our bar of 0.2 eV, DD-PBE0's by 49%, HISS's by 41% and r²SCAN's by 27%. HSE06's changes between metals were off by 17% of the measured changes, within our bar of 50%. HSE06's gap of amorphous InGaZnO₄ is 21% under measured ones, and DD-PBE0's and HISS's are 8 to 9% over."], "members": [{"member": "In:Ga:Zn = 0:1:1, cooled at 10 K/ps", "note": "Over 8 of 8 sites, with a standard error of about 0.11. Hops were searched at 8 sites, which lets a form settle lower.", "r²SCAN": -0.66, "HSE06": -0.92, "DD-PBE0": -1.44, "HISS": -1.33, "HSE06, relaxed": -0.93}, {"member": "In:Ga:Zn = 1:1:1, cooled at 10 K/ps", "note": "Over 8 of 8 sites, with a standard error of about 0.07. Hops were searched at 8 sites, which lets a form settle lower.", "r²SCAN": -0.24, "HSE06": -0.42, "DD-PBE0": -0.81, "HISS": -0.82}, {"member": "In:Ga:Zn = 2:1:1, cooled at 10 K/ps", "note": "Over 8 of 8 sites, with a standard error of about 0.14. Hops were searched at 8 sites, which lets a form settle lower.", "r²SCAN": -0.33, "HSE06": -0.42, "DD-PBE0": -0.78, "HISS": -0.79, "HSE06, relaxed": -0.46}, {"member": "In:Ga:Zn = 3:1:1, cooled at 10 K/ps", "note": "Over 8 of 8 sites, with a standard error of about 0.09. Hops were searched at 8 sites, which lets a form settle lower.", "r²SCAN": 0.01, "HSE06": -0.1, "DD-PBE0": -0.44, "HISS": -0.5, "HSE06, relaxed": -0.14}, {"member": "In:Ga:Zn = 4:1:1, cooled at 10 K/ps", "note": "Over 6 of 7 sites, with a standard error of about 0.14. Hops were searched at 7 sites, which lets a form settle lower.", "r²SCAN": -0.18, "HSE06": -0.35, "DD-PBE0": -0.68, "HISS": -0.78, "HSE06, relaxed": -0.39}, {"member": "In:Ga:Zn = 10:1:1, cooled at 30 K/ps", "note": "Over 6 of 7 sites, with a standard error of about 0.13. Hops were searched at 7 sites, which lets a form settle lower.", "r²SCAN": -0.15, "HSE06": -0.36, "DD-PBE0": -0.66, "HISS": -0.86, "HSE06, relaxed": -0.4}], "agreement": {"margin": 0.2, "all methods": {"on_each_member's_sign": {"agree": 3, "disagree": 0, "too_close_to_tell": 3}, "on_each_pair's_order": {"agree": 7, "disagree": 0, "too_close_to_tell": 8}}, "HSE06 against r²SCAN": {"on_each_member's_sign": {"agree": 3, "disagree": 0, "too_close_to_tell": 3}, "on_each_pair's_order": {"agree": 7, "disagree": 0, "too_close_to_tell": 8}, "mean_difference": -0.17, "mean_absolute_difference_as_percent_of_the_mean_size": 65.0, "mean_absolute_difference_in_changes_between_members_as_percent_of_their_mean_size": 29.4}, "DD-PBE0 against r²SCAN": {"on_each_member's_sign": {"agree": 3, "disagree": 0, "too_close_to_tell": 3}, "on_each_pair's_order": {"agree": 7, "disagree": 0, "too_close_to_tell": 8}, "mean_difference": -0.543, "mean_absolute_difference_as_percent_of_the_mean_size": 207.6, "mean_absolute_difference_in_changes_between_members_as_percent_of_their_mean_size": 51.1}, "HISS against r²SCAN": {"on_each_member's_sign": {"agree": 3, "disagree": 0, "too_close_to_tell": 3}, "on_each_pair's_order": {"agree": 7, "disagree": 0, "too_close_to_tell": 8}, "mean_difference": -0.588, "mean_absolute_difference_as_percent_of_the_mean_size": 224.8, "mean_absolute_difference_in_changes_between_members_as_percent_of_their_mean_size": 44.3}, "HSE06, relaxed against r²SCAN": {"on_each_member's_sign": {"agree": 2, "disagree": 0, "too_close_to_tell": 3}, "on_each_pair's_order": {"agree": 5, "disagree": 0, "too_close_to_tell": 5}, "mean_difference": -0.202, "mean_absolute_difference_as_percent_of_the_mean_size": 75.9, "mean_absolute_difference_in_changes_between_members_as_percent_of_their_mean_size": 25.0}}}, {"quantity": "the mean over sites of the correlation energy U, which is the second electron's level less the first's, in eV", "methods_and_checks": ["Plane-wave PAW DFT in our DFT code, in periodic amorphous cells of about 72 metal atoms that a learned potential quenched and r²SCAN relaxed. r²SCAN found the structures, and the hybrids are single points there. DD-PBE0 has 1/ε∞ of exact exchange, and HISS is a double range-separated hybrid. Each site is an O that was chosen beside its cell's widest void. \"HSE06, relaxed\" is no single point, but has each structure converged again in HSE06. At each charge DFT relaxed starting structures about the site. Where a first round of those gave a form of the wanted sort, with an even number of electrons, a learned potential proposed more. The lowest form of that sort was taken, which needn't be the lowest in the cell. Where hops were searched, it then settled, step by step, into any lower minimum that it reaches with its charge kept, either over less than 0.2 eV or, if that minimum is no hop away, by a way no higher than its lowest hop. The film wasn't annealed about it. The two added O stay bonded: as a molecule at 0, a superoxide at −1 and a peroxide at −2. Unlike other even forms, the molecule was relaxed with spin, as a triplet, and has to keep at least 1.4 of its spin of 2 on its own atoms. Two separate added O may lie lower, and so may the charge −4, as two oxide ions. The first starts lay within about 3.5 Å of the chosen O, and were followed wherever they relaxed to. No dispersion correction was added, which would lower a molecule's energy in the film. Its turning and rattling are treated as harmonic vibrations, which is crude in a wide void. A formation energy has the Fermi level at the same method's conduction edge, counts O from ½O₂ at rest, and has Kumagai and Oba's correction for a charge's images. A level (q/q′) is the Fermi level at which those charges' lowest forms tie. Unless they say otherwise, levels are counted from the same method's conduction edge in the perfect cell, with its atoms at rest, so a positive one is in the band. The valence edge is that cell's highest filled level, and a level under it means that the holes would rather be in the band. Two charges' forms may lie at different places, and what is calculated from both then includes the energy of that move. A site that has no such form, as one that traps nothing, has no value. Two sites that lead to one form count once. The methods share their sites, so they can agree on a difference that is only the sites' scatter. At 30 sites of ten such defects in three compositions, r²SCAN's search was repeated with up to twice the starts and other random shakes. Of their 55 forms, 51 kept their energy within 0.05 eV. The other four differed by 0.3 to 0.5 eV (20 to 35% of r²SCAN's mean gap), two each way, so a search can miss a lower form. In cells four times as large, relaxed again in r²SCAN at the lower cutoff and with no new search, 55 formation energies moved by 0.13 eV, and 39 levels by 0.12 (root mean squares; both about 9% of that gap). Those of charged added O, of two holes and of two trapped electrons moved by up to 0.5. At the same structures, 16 r²SCAN levels differed in VASP by 0.04 eV, and 47 formation energies by 0.08 (root mean squares; 3 and 6% of that gap). From each method's conduction edge, 27 two-electron levels of added O, and of N, F or Cl in an O's place, lay on average 0.60 eV higher in r²SCAN than in the RPA with G₀W₀'s edge, and 0.42 higher in HSE06 (20 and 14% of G₀W₀'s gap). DD-PBE0's and HISS's differed from the RPA's by 2 and 4% of it (root mean squares). No energy or level of this defect in an amorphous film was compared with a measurement, so those and their trends with composition are unchecked. We found no sound measured energy of a peroxide of In, Ga or Zn. In crystals, the enthalpies of making Li₂O₂, SrO₂ and BaO₂ from their metals' oxides and O₂ were compared with measured ones, at 298 K and with r²SCAN's harmonic modes. HSE06's were too high by 0.29 eV for each added O (a root mean square; 49% of their size), which misses our bar of 0.2 eV, DD-PBE0's by 49%, HISS's by 41% and r²SCAN's by 27%. HSE06's changes between metals were off by 17% of the measured changes, within our bar of 50%. HSE06's gap of amorphous InGaZnO₄ is 21% under measured ones, and DD-PBE0's and HISS's are 8 to 9% over."], "members": [{"member": "In:Ga:Zn = 0:1:1, cooled at 10 K/ps", "note": "Over 8 of 8 sites, with a standard error of about 0.17. Hops were searched at 8 sites, which lets a form settle lower.", "r²SCAN": 0.05, "HSE06": 0.06, "DD-PBE0": 0.06, "HISS": 0.06, "HSE06, relaxed": 0.07}, {"member": "In:Ga:Zn = 1:1:1, cooled at 10 K/ps", "note": "Over 8 of 8 sites, with a standard error of about 0.17. Hops were searched at 8 sites, which lets a form settle lower.", "r²SCAN": 0.32, "HSE06": 0.37, "DD-PBE0": 0.38, "HISS": 0.44}, {"member": "In:Ga:Zn = 2:1:1, cooled at 10 K/ps", "note": "Over 8 of 8 sites, with a standard error of about 0.16. Hops were searched at 8 sites, which lets a form settle lower.", "r²SCAN": 0.04, "HSE06": 0.14, "DD-PBE0": 0.15, "HISS": 0.21, "HSE06, relaxed": 0.13}, {"member": "In:Ga:Zn = 3:1:1, cooled at 10 K/ps", "note": "Over 8 of 8 sites, with a standard error of about 0.13. Hops were searched at 8 sites, which lets a form settle lower.", "r²SCAN": 0.15, "HSE06": 0.21, "DD-PBE0": 0.22, "HISS": 0.28, "HSE06, relaxed": 0.21}, {"member": "In:Ga:Zn = 4:1:1, cooled at 10 K/ps", "note": "Over 6 of 7 sites, with a standard error of about 0.16. Hops were searched at 7 sites, which lets a form settle lower.", "r²SCAN": 0.16, "HSE06": 0.21, "DD-PBE0": 0.22, "HISS": 0.32, "HSE06, relaxed": 0.2}, {"member": "In:Ga:Zn = 10:1:1, cooled at 30 K/ps", "note": "Over 7 of 7 sites, with a standard error of about 0.15. Hops were searched at 7 sites, which lets a form settle lower.", "r²SCAN": 0.17, "HSE06": 0.14, "DD-PBE0": 0.14, "HISS": 0.16}], "agreement": {"margin": 0.25, "all methods": {"on_each_member's_sign": {"agree": 1, "disagree": 0, "too_close_to_tell": 5}, "on_each_pair's_order": {"agree": 1, "disagree": 0, "too_close_to_tell": 14}}, "HSE06 against r²SCAN": {"on_each_member's_sign": {"agree": 1, "disagree": 0, "too_close_to_tell": 5}, "on_each_pair's_order": {"agree": 1, "disagree": 0, "too_close_to_tell": 14}, "mean_difference": 0.04, "mean_absolute_difference_as_percent_of_the_mean_size": null, "mean_absolute_difference_in_changes_between_members_as_percent_of_their_mean_size": null}, "DD-PBE0 against r²SCAN": {"on_each_member's_sign": {"agree": 1, "disagree": 0, "too_close_to_tell": 5}, "on_each_pair's_order": {"agree": 1, "disagree": 0, "too_close_to_tell": 14}, "mean_difference": 0.0467, "mean_absolute_difference_as_percent_of_the_mean_size": null, "mean_absolute_difference_in_changes_between_members_as_percent_of_their_mean_size": null}, "HISS against r²SCAN": {"on_each_member's_sign": {"agree": 1, "disagree": 0, "too_close_to_tell": 5}, "on_each_pair's_order": {"agree": 1, "disagree": 0, "too_close_to_tell": 14}, "mean_difference": 0.0967, "mean_absolute_difference_as_percent_of_the_mean_size": null, "mean_absolute_difference_in_changes_between_members_as_percent_of_their_mean_size": null}, "HSE06, relaxed against r²SCAN": {"on_each_member's_sign": {"agree": 0, "disagree": 0, "too_close_to_tell": 4}, "on_each_pair's_order": {"agree": 0, "disagree": 0, "too_close_to_tell": 6}, "mean_difference": 0.0525, "mean_absolute_difference_as_percent_of_the_mean_size": null, "mean_absolute_difference_in_changes_between_members_as_percent_of_their_mean_size": null}}}, {"quantity": "the mean over sites of the formation energy at charge 0, in eV", "methods_and_checks": ["Plane-wave PAW DFT in our DFT code, in periodic amorphous cells of about 72 metal atoms that a learned potential quenched and r²SCAN relaxed. r²SCAN found the structures, and the hybrids are single points there. DD-PBE0 has 1/ε∞ of exact exchange, and HISS is a double range-separated hybrid. Each site is an O that was chosen beside its cell's widest void. \"HSE06, relaxed\" is no single point, but has each structure converged again in HSE06. At each charge DFT relaxed starting structures about the site. Where a first round of those gave a form of the wanted sort, with an even number of electrons, a learned potential proposed more. The lowest form of that sort was taken, which needn't be the lowest in the cell. Where hops were searched, it then settled, step by step, into any lower minimum that it reaches with its charge kept, either over less than 0.2 eV or, if that minimum is no hop away, by a way no higher than its lowest hop. The film wasn't annealed about it. The two added O stay bonded: as a molecule at 0, a superoxide at −1 and a peroxide at −2. Unlike other even forms, the molecule was relaxed with spin, as a triplet, and has to keep at least 1.4 of its spin of 2 on its own atoms. Two separate added O may lie lower, and so may the charge −4, as two oxide ions. The first starts lay within about 3.5 Å of the chosen O, and were followed wherever they relaxed to. No dispersion correction was added, which would lower a molecule's energy in the film. Its turning and rattling are treated as harmonic vibrations, which is crude in a wide void. A formation energy has the Fermi level at the same method's conduction edge, counts O from ½O₂ at rest, and has Kumagai and Oba's correction for a charge's images. A level (q/q′) is the Fermi level at which those charges' lowest forms tie. Unless they say otherwise, levels are counted from the same method's conduction edge in the perfect cell, with its atoms at rest, so a positive one is in the band. The valence edge is that cell's highest filled level, and a level under it means that the holes would rather be in the band. Two charges' forms may lie at different places, and what is calculated from both then includes the energy of that move. A site that has no such form, as one that traps nothing, has no value. Two sites that lead to one form count once. The methods share their sites, so they can agree on a difference that is only the sites' scatter. At 30 sites of ten such defects in three compositions, r²SCAN's search was repeated with up to twice the starts and other random shakes. Of their 55 forms, 51 kept their energy within 0.05 eV. The other four differed by 0.3 to 0.5 eV (20 to 35% of r²SCAN's mean gap), two each way, so a search can miss a lower form. In cells four times as large, relaxed again in r²SCAN at the lower cutoff and with no new search, 55 formation energies moved by 0.13 eV, and 39 levels by 0.12 (root mean squares; both about 9% of that gap). Those of charged added O, of two holes and of two trapped electrons moved by up to 0.5. At the same structures, 16 r²SCAN levels differed in VASP by 0.04 eV, and 47 formation energies by 0.08 (root mean squares; 3 and 6% of that gap). From each method's conduction edge, 27 two-electron levels of added O, and of N, F or Cl in an O's place, lay on average 0.60 eV higher in r²SCAN than in the RPA with G₀W₀'s edge, and 0.42 higher in HSE06 (20 and 14% of G₀W₀'s gap). DD-PBE0's and HISS's differed from the RPA's by 2 and 4% of it (root mean squares). No energy or level of this defect in an amorphous film was compared with a measurement, so those and their trends with composition are unchecked. We found no sound measured energy of a peroxide of In, Ga or Zn. In crystals, the enthalpies of making Li₂O₂, SrO₂ and BaO₂ from their metals' oxides and O₂ were compared with measured ones, at 298 K and with r²SCAN's harmonic modes. HSE06's were too high by 0.29 eV for each added O (a root mean square; 49% of their size), which misses our bar of 0.2 eV, DD-PBE0's by 49%, HISS's by 41% and r²SCAN's by 27%. HSE06's changes between metals were off by 17% of the measured changes, within our bar of 50%. HSE06's gap of amorphous InGaZnO₄ is 21% under measured ones, and DD-PBE0's and HISS's are 8 to 9% over."], "members": [{"member": "In:Ga:Zn = 0:1:1, cooled at 10 K/ps", "note": "Over 8 of 8 sites, with a standard error of about 0.10. Hops were searched at 8 sites, which lets a form settle lower.", "r²SCAN": 0.53, "HSE06": 0.98, "DD-PBE0": 0.95, "HISS": 0.89, "HSE06, relaxed": 0.97}, {"member": "In:Ga:Zn = 1:1:1, cooled at 10 K/ps", "note": "Over 8 of 8 sites, with a standard error of about 0.15. Hops were searched at 8 sites, which lets a form settle lower.", "r²SCAN": 0.59, "HSE06": 1.03, "DD-PBE0": 1.01, "HISS": 0.94, "HSE06, relaxed": 1.01}, {"member": "In:Ga:Zn = 2:1:1, cooled at 10 K/ps", "note": "Over 8 of 8 sites, with a standard error of about 0.18. Hops were searched at 8 sites, which lets a form settle lower.", "r²SCAN": 0.62, "HSE06": 1.06, "DD-PBE0": 1.04, "HISS": 0.97, "HSE06, relaxed": 1.04}, {"member": "In:Ga:Zn = 3:1:1, cooled at 10 K/ps", "note": "Over 8 of 8 sites, with a standard error of about 0.11. Hops were searched at 8 sites, which lets a form settle lower.", "r²SCAN": 0.53, "HSE06": 0.96, "DD-PBE0": 0.94, "HISS": 0.87, "HSE06, relaxed": 0.95}, {"member": "In:Ga:Zn = 4:1:1, cooled at 10 K/ps", "note": "Over 6 of 7 sites, with a standard error of about 0.12. Hops were searched at 7 sites, which lets a form settle lower.", "r²SCAN": 0.65, "HSE06": 1.1, "DD-PBE0": 1.09, "HISS": 1.0, "HSE06, relaxed": 1.08}, {"member": "In:Ga:Zn = 10:1:1, cooled at 30 K/ps", "note": "Over 6 of 7 sites, with a standard error of about 0.17. Hops were searched at 7 sites, which lets a form settle lower.", "r²SCAN": 0.77, "HSE06": 1.25, "DD-PBE0": 1.23, "HISS": 1.17, "HSE06, relaxed": 1.22}], "agreement": {"margin": 0.25, "all methods": {"on_each_member's_sign": {"agree": 6, "disagree": 0}, "on_each_pair's_order": {"agree": 0, "disagree": 0, "too_close_to_tell": 15}}, "HSE06 against r²SCAN": {"on_each_member's_sign": {"agree": 6, "disagree": 0}, "on_each_pair's_order": {"agree": 0, "disagree": 0, "too_close_to_tell": 15}, "mean_difference": 0.448, "mean_absolute_difference_as_percent_of_the_mean_size": 72.9, "mean_absolute_difference_in_changes_between_members_as_percent_of_their_mean_size": null}, "DD-PBE0 against r²SCAN": {"on_each_member's_sign": {"agree": 6, "disagree": 0}, "on_each_pair's_order": {"agree": 0, "disagree": 0, "too_close_to_tell": 15}, "mean_difference": 0.428, "mean_absolute_difference_as_percent_of_the_mean_size": 69.6, "mean_absolute_difference_in_changes_between_members_as_percent_of_their_mean_size": null}, "HISS against r²SCAN": {"on_each_member's_sign": {"agree": 6, "disagree": 0}, "on_each_pair's_order": {"agree": 0, "disagree": 0, "too_close_to_tell": 15}, "mean_difference": 0.358, "mean_absolute_difference_as_percent_of_the_mean_size": 58.3, "mean_absolute_difference_in_changes_between_members_as_percent_of_their_mean_size": null}, "HSE06, relaxed against r²SCAN": {"on_each_member's_sign": {"agree": 6, "disagree": 0}, "on_each_pair's_order": {"agree": 0, "disagree": 0, "too_close_to_tell": 15}, "mean_difference": 0.43, "mean_absolute_difference_as_percent_of_the_mean_size": 69.9, "mean_absolute_difference_in_changes_between_members_as_percent_of_their_mean_size": null}}}, {"quantity": "the mean over sites of the formation energy at charge −1, in eV", "methods_and_checks": ["Plane-wave PAW DFT in our DFT code, in periodic amorphous cells of about 72 metal atoms that a learned potential quenched and r²SCAN relaxed. r²SCAN found the structures, and the hybrids are single points there. DD-PBE0 has 1/ε∞ of exact exchange, and HISS is a double range-separated hybrid. Each site is an O that was chosen beside its cell's widest void. \"HSE06, relaxed\" is no single point, but has each structure converged again in HSE06. At each charge DFT relaxed starting structures about the site. Where a first round of those gave a form of the wanted sort, with an even number of electrons, a learned potential proposed more. The lowest form of that sort was taken, which needn't be the lowest in the cell. Where hops were searched, it then settled, step by step, into any lower minimum that it reaches with its charge kept, either over less than 0.2 eV or, if that minimum is no hop away, by a way no higher than its lowest hop. The film wasn't annealed about it. The two added O stay bonded: as a molecule at 0, a superoxide at −1 and a peroxide at −2. Unlike other even forms, the molecule was relaxed with spin, as a triplet, and has to keep at least 1.4 of its spin of 2 on its own atoms. Two separate added O may lie lower, and so may the charge −4, as two oxide ions. The first starts lay within about 3.5 Å of the chosen O, and were followed wherever they relaxed to. No dispersion correction was added, which would lower a molecule's energy in the film. Its turning and rattling are treated as harmonic vibrations, which is crude in a wide void. A formation energy has the Fermi level at the same method's conduction edge, counts O from ½O₂ at rest, and has Kumagai and Oba's correction for a charge's images. A level (q/q′) is the Fermi level at which those charges' lowest forms tie. Unless they say otherwise, levels are counted from the same method's conduction edge in the perfect cell, with its atoms at rest, so a positive one is in the band. The valence edge is that cell's highest filled level, and a level under it means that the holes would rather be in the band. Two charges' forms may lie at different places, and what is calculated from both then includes the energy of that move. A site that has no such form, as one that traps nothing, has no value. Two sites that lead to one form count once. The methods share their sites, so they can agree on a difference that is only the sites' scatter. At 30 sites of ten such defects in three compositions, r²SCAN's search was repeated with up to twice the starts and other random shakes. Of their 55 forms, 51 kept their energy within 0.05 eV. The other four differed by 0.3 to 0.5 eV (20 to 35% of r²SCAN's mean gap), two each way, so a search can miss a lower form. In cells four times as large, relaxed again in r²SCAN at the lower cutoff and with no new search, 55 formation energies moved by 0.13 eV, and 39 levels by 0.12 (root mean squares; both about 9% of that gap). Those of charged added O, of two holes and of two trapped electrons moved by up to 0.5. At the same structures, 16 r²SCAN levels differed in VASP by 0.04 eV, and 47 formation energies by 0.08 (root mean squares; 3 and 6% of that gap). From each method's conduction edge, 27 two-electron levels of added O, and of N, F or Cl in an O's place, lay on average 0.60 eV higher in r²SCAN than in the RPA with G₀W₀'s edge, and 0.42 higher in HSE06 (20 and 14% of G₀W₀'s gap). DD-PBE0's and HISS's differed from the RPA's by 2 and 4% of it (root mean squares). No energy or level of this defect in an amorphous film was compared with a measurement, so those and their trends with composition are unchecked. We found no sound measured energy of a peroxide of In, Ga or Zn. In crystals, the enthalpies of making Li₂O₂, SrO₂ and BaO₂ from their metals' oxides and O₂ were compared with measured ones, at 298 K and with r²SCAN's harmonic modes. HSE06's were too high by 0.29 eV for each added O (a root mean square; 49% of their size), which misses our bar of 0.2 eV, DD-PBE0's by 49%, HISS's by 41% and r²SCAN's by 27%. HSE06's changes between metals were off by 17% of the measured changes, within our bar of 50%. HSE06's gap of amorphous InGaZnO₄ is 21% under measured ones, and DD-PBE0's and HISS's are 8 to 9% over."], "members": [{"member": "In:Ga:Zn = 0:1:1, cooled at 10 K/ps", "note": "Over 8 of 8 sites, with a standard error of about 0.16. Hops were searched at 8 sites, which lets a form settle lower.", "r²SCAN": -0.18, "HSE06": 0.0, "DD-PBE0": -0.56, "HISS": -0.5, "HSE06, relaxed": -0.03}, {"member": "In:Ga:Zn = 1:1:1, cooled at 10 K/ps", "note": "Over 7 of 8 sites, with a standard error of about 0.11. Hops were searched at 8 sites, which lets a form settle lower.", "r²SCAN": 0.01, "HSE06": 0.22, "DD-PBE0": -0.22, "HISS": -0.36, "HSE06, relaxed": 0.18}, {"member": "In:Ga:Zn = 2:1:1, cooled at 10 K/ps", "note": "Over 8 of 8 sites, with a standard error of about 0.11. Hops were searched at 8 sites, which lets a form settle lower.", "r²SCAN": 0.24, "HSE06": 0.5, "DD-PBE0": 0.11, "HISS": -0.04, "HSE06, relaxed": 0.45}, {"member": "In:Ga:Zn = 3:1:1, cooled at 10 K/ps", "note": "Over 8 of 8 sites, with a standard error of about 0.12. Hops were searched at 8 sites, which lets a form settle lower.", "r²SCAN": 0.38, "HSE06": 0.64, "DD-PBE0": 0.28, "HISS": 0.08, "HSE06, relaxed": 0.6}, {"member": "In:Ga:Zn = 4:1:1, cooled at 10 K/ps", "note": "Over 6 of 7 sites, with a standard error of about 0.14. Hops were searched at 7 sites, which lets a form settle lower.", "r²SCAN": 0.31, "HSE06": 0.55, "DD-PBE0": 0.19, "HISS": -0.1, "HSE06, relaxed": 0.49}, {"member": "In:Ga:Zn = 10:1:1, cooled at 30 K/ps", "note": "Over 6 of 7 sites, with a standard error of about 0.08. Hops were searched at 7 sites, which lets a form settle lower.", "r²SCAN": 0.61, "HSE06": 0.92, "DD-PBE0": 0.6, "HISS": 0.3, "HSE06, relaxed": 0.86}], "agreement": {"margin": 0.22, "all methods": {"on_each_member's_sign": {"agree": 1, "disagree": 0, "too_close_to_tell": 5}, "on_each_pair's_order": {"agree": 10, "disagree": 0, "too_close_to_tell": 5}}, "HSE06 against r²SCAN": {"on_each_member's_sign": {"agree": 4, "disagree": 0, "too_close_to_tell": 2}, "on_each_pair's_order": {"agree": 11, "disagree": 0, "too_close_to_tell": 4}, "mean_difference": 0.243, "mean_absolute_difference_as_percent_of_the_mean_size": 84.4, "mean_absolute_difference_in_changes_between_members_as_percent_of_their_mean_size": 16.0}, "DD-PBE0 against r²SCAN": {"on_each_member's_sign": {"agree": 2, "disagree": 0, "too_close_to_tell": 4}, "on_each_pair's_order": {"agree": 11, "disagree": 0, "too_close_to_tell": 4}, "mean_difference": -0.162, "mean_absolute_difference_as_percent_of_the_mean_size": 56.1, "mean_absolute_difference_in_changes_between_members_as_percent_of_their_mean_size": 43.9}, "HISS against r²SCAN": {"on_each_member's_sign": {"agree": 1, "disagree": 0, "too_close_to_tell": 5}, "on_each_pair's_order": {"agree": 10, "disagree": 0, "too_close_to_tell": 5}, "mean_difference": -0.332, "mean_absolute_difference_as_percent_of_the_mean_size": 115.0, "mean_absolute_difference_in_changes_between_members_as_percent_of_their_mean_size": 17.0}, "HSE06, relaxed against r²SCAN": {"on_each_member's_sign": {"agree": 4, "disagree": 0, "too_close_to_tell": 2}, "on_each_pair's_order": {"agree": 11, "disagree": 0, "too_close_to_tell": 4}, "mean_difference": 0.197, "mean_absolute_difference_as_percent_of_the_mean_size": 68.2, "mean_absolute_difference_in_changes_between_members_as_percent_of_their_mean_size": 13.3}}}, {"quantity": "the mean over sites of the formation energy at charge −2, in eV", "methods_and_checks": ["Plane-wave PAW DFT in our DFT code, in periodic amorphous cells of about 72 metal atoms that a learned potential quenched and r²SCAN relaxed. r²SCAN found the structures, and the hybrids are single points there. DD-PBE0 has 1/ε∞ of exact exchange, and HISS is a double range-separated hybrid. Each site is an O that was chosen beside its cell's widest void. \"HSE06, relaxed\" is no single point, but has each structure converged again in HSE06. At each charge DFT relaxed starting structures about the site. Where a first round of those gave a form of the wanted sort, with an even number of electrons, a learned potential proposed more. The lowest form of that sort was taken, which needn't be the lowest in the cell. Where hops were searched, it then settled, step by step, into any lower minimum that it reaches with its charge kept, either over less than 0.2 eV or, if that minimum is no hop away, by a way no higher than its lowest hop. The film wasn't annealed about it. The two added O stay bonded: as a molecule at 0, a superoxide at −1 and a peroxide at −2. Unlike other even forms, the molecule was relaxed with spin, as a triplet, and has to keep at least 1.4 of its spin of 2 on its own atoms. Two separate added O may lie lower, and so may the charge −4, as two oxide ions. The first starts lay within about 3.5 Å of the chosen O, and were followed wherever they relaxed to. No dispersion correction was added, which would lower a molecule's energy in the film. Its turning and rattling are treated as harmonic vibrations, which is crude in a wide void. A formation energy has the Fermi level at the same method's conduction edge, counts O from ½O₂ at rest, and has Kumagai and Oba's correction for a charge's images. A level (q/q′) is the Fermi level at which those charges' lowest forms tie. Unless they say otherwise, levels are counted from the same method's conduction edge in the perfect cell, with its atoms at rest, so a positive one is in the band. The valence edge is that cell's highest filled level, and a level under it means that the holes would rather be in the band. Two charges' forms may lie at different places, and what is calculated from both then includes the energy of that move. A site that has no such form, as one that traps nothing, has no value. Two sites that lead to one form count once. The methods share their sites, so they can agree on a difference that is only the sites' scatter. At 30 sites of ten such defects in three compositions, r²SCAN's search was repeated with up to twice the starts and other random shakes. Of their 55 forms, 51 kept their energy within 0.05 eV. The other four differed by 0.3 to 0.5 eV (20 to 35% of r²SCAN's mean gap), two each way, so a search can miss a lower form. In cells four times as large, relaxed again in r²SCAN at the lower cutoff and with no new search, 55 formation energies moved by 0.13 eV, and 39 levels by 0.12 (root mean squares; both about 9% of that gap). Those of charged added O, of two holes and of two trapped electrons moved by up to 0.5. At the same structures, 16 r²SCAN levels differed in VASP by 0.04 eV, and 47 formation energies by 0.08 (root mean squares; 3 and 6% of that gap). From each method's conduction edge, 27 two-electron levels of added O, and of N, F or Cl in an O's place, lay on average 0.60 eV higher in r²SCAN than in the RPA with G₀W₀'s edge, and 0.42 higher in HSE06 (20 and 14% of G₀W₀'s gap). DD-PBE0's and HISS's differed from the RPA's by 2 and 4% of it (root mean squares). No energy or level of this defect in an amorphous film was compared with a measurement, so those and their trends with composition are unchecked. We found no sound measured energy of a peroxide of In, Ga or Zn. In crystals, the enthalpies of making Li₂O₂, SrO₂ and BaO₂ from their metals' oxides and O₂ were compared with measured ones, at 298 K and with r²SCAN's harmonic modes. HSE06's were too high by 0.29 eV for each added O (a root mean square; 49% of their size), which misses our bar of 0.2 eV, DD-PBE0's by 49%, HISS's by 41% and r²SCAN's by 27%. HSE06's changes between metals were off by 17% of the measured changes, within our bar of 50%. HSE06's gap of amorphous InGaZnO₄ is 21% under measured ones, and DD-PBE0's and HISS's are 8 to 9% over."], "members": [{"member": "In:Ga:Zn = 0:1:1, cooled at 10 K/ps", "note": "Over 8 of 8 sites, with a standard error of about 0.12. Hops were searched at 8 sites, which lets a form settle lower.", "r²SCAN": -0.83, "HSE06": -0.92, "DD-PBE0": -2.0, "HISS": -1.84, "HSE06, relaxed": -0.97}, {"member": "In:Ga:Zn = 1:1:1, cooled at 10 K/ps", "note": "Over 7 of 8 sites, with a standard error of about 0.12. Hops were searched at 8 sites, which lets a form settle lower.", "r²SCAN": -0.24, "HSE06": -0.19, "DD-PBE0": -1.03, "HISS": -1.16, "HSE06, relaxed": -0.28}, {"member": "In:Ga:Zn = 2:1:1, cooled at 10 K/ps", "note": "Over 8 of 8 sites, with a standard error of about 0.12. Hops were searched at 8 sites, which lets a form settle lower.", "r²SCAN": -0.09, "HSE06": 0.08, "DD-PBE0": -0.67, "HISS": -0.83, "HSE06, relaxed": -0.01}, {"member": "In:Ga:Zn = 3:1:1, cooled at 10 K/ps", "note": "Over 8 of 8 sites, with a standard error of about 0.12. Hops were searched at 8 sites, which lets a form settle lower.", "r²SCAN": 0.39, "HSE06": 0.54, "DD-PBE0": -0.16, "HISS": -0.42, "HSE06, relaxed": 0.46}, {"member": "In:Ga:Zn = 4:1:1, cooled at 10 K/ps", "note": "Over 7 of 7 sites, with a standard error of about 0.11. Hops were searched at 7 sites, which lets a form settle lower.", "r²SCAN": 0.15, "HSE06": 0.21, "DD-PBE0": -0.48, "HISS": -0.89, "HSE06, relaxed": 0.11}, {"member": "In:Ga:Zn = 10:1:1, cooled at 30 K/ps", "note": "Over 7 of 7 sites, with a standard error of about 0.12. Hops were searched at 7 sites, which lets a form settle lower.", "r²SCAN": 0.42, "HSE06": 0.53, "DD-PBE0": -0.09, "HISS": -0.56, "HSE06, relaxed": 0.43}], "agreement": {"margin": 0.17, "all methods": {"on_each_member's_sign": {"agree": 2, "disagree": 3, "too_close_to_tell": 1}, "on_each_pair's_order": {"agree": 12, "disagree": 0, "too_close_to_tell": 3}}, "HSE06 against r²SCAN": {"on_each_member's_sign": {"agree": 4, "disagree": 0, "too_close_to_tell": 2}, "on_each_pair's_order": {"agree": 12, "disagree": 0, "too_close_to_tell": 3}, "mean_difference": 0.075, "mean_absolute_difference_as_percent_of_the_mean_size": 29.7, "mean_absolute_difference_in_changes_between_members_as_percent_of_their_mean_size": 19.7}, "DD-PBE0 against r²SCAN": {"on_each_member's_sign": {"agree": 2, "disagree": 0, "too_close_to_tell": 4}, "on_each_pair's_order": {"agree": 13, "disagree": 0, "too_close_to_tell": 2}, "mean_difference": -0.705, "mean_absolute_difference_as_percent_of_the_mean_size": 199.5, "mean_absolute_difference_in_changes_between_members_as_percent_of_their_mean_size": 48.6}, "HISS against r²SCAN": {"on_each_member's_sign": {"agree": 2, "disagree": 2, "too_close_to_tell": 2}, "on_each_pair's_order": {"agree": 12, "disagree": 0, "too_close_to_tell": 3}, "mean_difference": -0.917, "mean_absolute_difference_as_percent_of_the_mean_size": 259.4, "mean_absolute_difference_in_changes_between_members_as_percent_of_their_mean_size": 25.8}, "HSE06, relaxed against r²SCAN": {"on_each_member's_sign": {"agree": 4, "disagree": 0, "too_close_to_tell": 2}, "on_each_pair's_order": {"agree": 12, "disagree": 0, "too_close_to_tell": 3}, "mean_difference": -0.01, "mean_absolute_difference_as_percent_of_the_mean_size": 17.9, "mean_absolute_difference_in_changes_between_members_as_percent_of_their_mean_size": 17.7}}}]}